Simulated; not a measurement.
{"formula": "TiNi14Ga", "space_group": "P4/mmm", "property": "relaxed structure and formation energy", "method": {"name": "r²SCAN", "program": "dft", "known_error": "On magnetic metals in our tests, it missed measured formation enthalpies by 0.08 eV per atom and volumes by 2% on average. Its competing phases and elements may have used any of our builds. Put on one zero, their energies agreed within 0.13 meV per atom in nine of ten, but about one magnetic run in fifty ended in another state."}, "notes": ["A learned potential took the relaxation's first steps, and DFT finished it. No distortion of lower symmetry was looked for, except any that an order of spins or orbitals brings, so the crystal may be unstable against one.", "The hull is built from a list of measured and predicted phases of these elements, in the same method. Most of those were relaxed by a learned potential and then loosely by DFT, which in a few left the potential's cell as it was.", "In our tests the cohesive energies of 22 transition metals missed by 0.4 eV per atom on average, and a compound carries its elements' errors in proportion.", "The states at the Fermi level are averaged over about 0.1 eV.", "A label such as Ni1 counts that element's sites, in the structure's order.", "The formation energy is relative to ω-Ti (lower in r²SCAN than its usual form), ferromagnetic fcc Ni and α-Ga.", "Our list of phases has no other structure of this formula, so none was compared.", "r²SCAN can give a metal moments that are too large, or that the real one lacks, and can choose the wrong order."], "structure": {"cell": {"a": 4.973, "c": 7.052}, "sites": [["Ti", "1a", 0, 0, 0], ["Ni", "1b", 0, 0, 0.5], ["Ni", "1d", 0.5, 0.5, 0.5], ["Ni", "2e", 0, 0.5, 0.5], ["Ni", "2f", 0, 0.5, 0], ["Ni", "8r", 0.2503, 0.2503, 0.2565], ["Ga", "1c", 0.5, 0.5, 0]], "relaxed_in": "r²SCAN", "before_relaxation": {"source": "a calculated one from the Alexandria database", "space_group": "P4/mmm", "cell": {"a": 5.033, "c": 7.111}, "sites": [["Ti", "1a", 0, 0, 0], ["Ni", "1b", 0, 0, 0.5], ["Ni", "1d", 0.5, 0.5, 0.5], ["Ni", "2e", 0, 0.5, 0.5], ["Ni", "2f", 0, 0.5, 0], ["Ni", "8r", 0.2501, 0.2501, 0.2556], ["Ga", "1c", 0.5, 0.5, 0]]}}, "values": {"formation_energy_eV_per_atom": -0.146, "energy_above_hull_meV_per_atom": 45, "cohesive_energy_eV_per_atom": 4.69, "band_gap_eV": 0.0, "states_at_fermi_level_per_eV_per_atom": 1.09, "unenhanced_sommerfeld_coefficient_mJ_per_K2_per_mol_of_atoms": 2.57, "density_g_per_cm3": 8.94, "volume_Å3_per_atom": 10.9, "magnetic_order": "ferromagnetic", "kind_of_order_is_decided_in_this_method": true, "net_moment_μB_per_formula_unit": 7.23, "dimensions_of_bonding": 3, "is_polar": false, "nearest_neighbours_Å": {"Ni–Ni": 2.46, "Ni–Ga": 2.49, "Ti–Ni": 2.49}, "neighbours": {"Ti": "12 Ni (4 at 2.49 and 8 at 2.52 Å) [cuboctahedron]", "Ni1, Ni2 and Ni3": "12 Ni at 2.46 to 2.49 Å [cuboctahedron]", "Ni4": "2 Ti at 2.49 Å, 2 Ga at 2.49 Å and 8 Ni at 2.52 Å [cuboctahedron]", "Ni5": "10 Ni at 2.46 to 2.52 Å, 1 Ga at 2.52 Å and 1 Ti at 2.52 Å [cuboctahedron]", "Ga": "12 Ni (4 at 2.49 and 8 at 2.52 Å) [cuboctahedron]"}, "shortest_distances_of_other_pairs_Å": {"Ti–Ga": 3.52}, "lowest_mixture_of_other_formulas": [{"formula": "TiNi6Ga", "space_group": "P4/mmm", "share_of_atoms": 0.5, "formation_energy_eV_per_atom": -0.383, "structure_is_from": "the Materials Project"}, {"formula": "Ni", "share_of_atoms": 0.5}], "energy_above_that_mixture_meV_per_atom": 45}, "notes_on_the_results": {"notes": ["The relaxed crystal is itself among the listed phases, one from Alexandria."]}, "run_times": {"relaxation_and_ground_state": ["The learned potential PET-OMat, first guess at the structure, which DFT may not use (16 atoms): 10 s on 4 vCPUs (AMD EPYC).", "r²SCAN single point, 11 runs (16 atoms): from 24 s (64 k-points, spin-polarised) to 66 s (256 k-points, spin-polarised, light settings) on 4 vCPUs (Intel Xeon), summing to 8.4 min.", "r²SCAN single point, 4 runs (spin-polarised): from 37 s (32 atoms, 128 k-points, light settings) to 68 s (32 atoms, 588 k-points) on 16 vCPUs, summing to 3.2 min.", "r²SCAN relaxation, 3 runs: from 11 s (16 atoms, 216 k-points, spin-polarised, 5 steps) to 63 s (32 atoms, 128 k-points, spin-polarised, 4 steps) on 16 vCPUs, summing to 97 s.", "r²SCAN single point with band energies (16 atoms, 1,176 k-points, bands at 144 k-points, spin-polarised): 60 s on 16 vCPUs (Intel Xeon).", "Together these used 2.1 vCPU-hours."]}}